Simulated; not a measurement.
{"formula": "BaTeO3", "space_group": "P2_1/m", "property": "large polarons", "method": {"name": "r²SCAN, by Fröhlich's model and Feynman's solution of it, from the band masses, the Born charges and the vibrations at Γ", "program": "dft", "known_error": "In our tests on six simple semiconductors and halides, the electrons' coupling lay within 20% of the value that follows from measurements in five (listed by Devreese, arXiv:cond-mat/0004497) and was half of it in CuCl (whose measured phonon we took from memory), and holes, edges of d or f bands and compounds of Pb, Bi or Po weren't tested."}, "notes": ["Spin–orbit coupling is left out. Where an edge is made of the levels of Te, other than s levels, it can change that carrier's mass severalfold, and the other values change with the mass.", "Masses are in electron masses, at the polar phonons' energy from each band edge, and α is the Fröhlich coupling. The model leaves out short-range forces, which can trap a carrier whatever its α.", "Here k is in the reciprocal vectors of the cell that is given.", "The remaining notes are on the crystal's structure and ground state.", "The gap in r²SCAN is typically 20 to 30% too narrow, by our tests."], "values": {"electron_frohlich_coupling": 6.8, "electron_polaron_binding_meV": null, "electron_polaron_mass_m_e": null, "hole_frohlich_coupling": 7.08, "hole_polaron_binding_meV": null, "hole_polaron_mass_m_e": null, "mean_longitudinal_polar_phonon_meV": 32}, "structure": {"cell": {"a": 4.638, "b": 5.937, "c": 7.102, "beta": 106.33}, "sites": [["Ba", "2e", 0.1608, 0.25, 0.3107], ["Te", "2e", 0.4292, 0.25, 0.8505], ["O", "2e", 0.8453, 0.25, 0.8872], ["O", "4f", 0.3223, 0.0123, 0.672]], "relaxed_in": "r²SCAN", "starting_structure": "a measured one from the Crystallography Open Database"}, "ground_state": {"method": "r²SCAN", "program": "dft", "energy_above_hull_meV_per_atom": 0, "magnetic_order": "none"}, "notes_on_the_results": {"notes": ["ε∞ is 3.64 and ε₀ is 13.1, and 1/ε∞ − 1/ε₀, as a mean over directions, is 0.195. The longitudinal polar modes that screen most lie between 10 and 93 meV. One mean stands for them only roughly.", "Electrons, at a point near k = (0.45, 0, −0.21): the conductivity mass is 2.2, and α uses ⟨√m⟩² = 2.5. Summed over the polar modes, α is 6.80, and with a mean phonon of 33 meV the length √(ħ/2mω) is 6.8 Å. The polaron is bound by 255 meV, and its mass is 40. With the band's anisotropy, the coupling adds to the polaron's mass, to first order, as α = 8.03 would in a round band. By direction and band, the masses run from about 1.4 to 11 or more, so one mass stands for them only roughly. The polaron's binding and mass count as no value, since so strongly coupled a carrier may well trap itself and hop, which a large polaron's model doesn't describe.", "Holes, at a point near k = (0.5, 0.37, −0.5): the conductivity mass is 1.6, and α uses ⟨√m⟩² = 2.5. Summed over the polar modes, α is 7.08, and with a mean phonon of 32 meV the length √(ħ/2mω) is 7.0 Å. The polaron is bound by 260 meV, and its mass is 54. With the band's anisotropy, the coupling adds to the polaron's mass, to first order, as α = 10.59 would in a round band. By direction and band, the masses run from about 0.65 to 16 or more, so one mass stands for them only roughly. The polaron's binding and mass count as no value, since so strongly coupled a carrier may well trap itself and hop, which a large polaron's model doesn't describe.", "Each band within 0.12 eV of an edge is calculated out to 0.4 Å⁻¹ from it, and interpolated smoothly between the calculated directions. The conductivity mass is from the carriers' mean squared speed in those bands, by Boltzmann's weights. Their kT is set to two fifths of the phonons' energy, so that a parabolic band's current would be carried at that energy.", "For the coupling and the range of masses, a band is taken as a parabola in each direction, which understates α and the polaron's mass where it flattens further out. Where it doesn't reach the phonons' energy, the parabola is fitted where it comes nearest to that, and is rough. In the coupling, a split-off band counts by its Boltzmann factor at 300 K, or is left out if it's over 0.04 eV away and flat in some direction. A polaron's mass is the conductivity mass times the factor that Feynman's whole solution gives for the ellipsoid that best fits its band."]}, "run_times": {"this_property": ["r²SCAN DFPT Γ-point phonons, permittivity and Born charges with their ground state (10 atoms, 48 k-points, further k-points of its own for the field's response): 4.5 min on 4 vCPUs (AMD EPYC 7R43).", "r²SCAN DFPT Γ-point phonons with their ground state (10 atoms, 200 k-points): 18 s on 16 vCPUs (AMD EPYC 9R45).", "r²SCAN single point with band energies, 2 runs (10 atoms, 48 k-points): 6 s (bands at 197 k-points) and 6 s (bands at 196 k-points) on 16 vCPUs (AMD EPYC).", "r²SCAN single point with band energies (10 atoms, 48 k-points, bands at 1 k-point): 9 s on 4 vCPUs (AMD EPYC).", "Together these used 26 vCPU-minutes."]}}